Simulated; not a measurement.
{"formula": "MgZnMnF6", "space_group": "P-31c", "property": "Bader charges", "method": {"name": "r²SCAN+U (U = 1.7 eV on Mn), with Bader's analysis of the density", "program": "our DFT code", "known_error": "In our tests on over 100 crystals, our DFT code's and VASP's mean charges of an element differed by 0.01 e in the median, and by about 0.3 e at most, in perchlorates, where our DFT code's match a calculation with all the electrons."}, "notes": ["A Bader charge is not an oxidation state: in a salt it's usually smaller, and in an alloy it also counts how the atoms share the space.", "Our own script averages the atoms' charges, and gives any maximum of the density on a bond between two like atoms of a non-metal or metalloid to those atoms.", "The remaining notes are on the crystal's structure and ground state.", "In our tests on five chlorides and bromides, the gap in r²SCAN with a U was up to 1.5 eV too narrow. We have tested no fluoride, whose gap may be several eV too narrow.", "r²SCAN+U can choose the wrong magnetic order, or give one to a crystal that really has none."], "caution": "The crystal's structure or ground state is in some doubt; see the notes after the results.", "structure": {"cell": {"a": 5.161, "c": 9.139}, "sites": [["Mg", "2c", "1/3", "2/3", 0.25], ["Zn", "2d", "2/3", "1/3", 0.25], ["Mn", "2b", 0, 0, 0], ["F", "12i", 0.0067, 0.3462, 0.1329]], "relaxed_in": "r²SCAN+U (U = 1.7 eV on Mn)", "starting_structure": "a calculated one from the Alexandria database"}, "values": {"mean_charges_e": {"Mg": 1.79, "Zn": 1.51, "Mn": 1.68, "F": -0.83}, "mean_basin_volumes_Å3": {"Mg": 4.4, "Zn": 8.5, "Mn": 10.2, "F": 13.7}}, "ground_state": {"method": "r²SCAN+U", "program": "our DFT code", "energy_above_hull_meV_per_atom": 19, "magnetic_order": "antiferromagnetic", "kind_of_order_is_decided_in_this_method": false}, "notes_on_the_results": {"notes": ["The remaining notes are on the crystal's structure and ground state.", "The magnetic order is undecided, since the lowest states are too close to rank with confidence.", "The gap depends on the order: in r²SCAN+U and on the same k-points, another state, with a net moment of 5.0 μB per formula unit, has a gap that is 0.37 eV narrower."]}, "run_times": {"this_property": ["Our DFT code, r²SCAN+U single point with Bader charges (18 atoms, 196 k-points, spin-polarised): 21 s on 16 vCPUs (AMD EPYC)."]}}